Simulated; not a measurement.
{"formula": "ZnIn2Bi", "space_group": "P4/mmm", "property": "relaxed structure and formation energy", "method": {"name": "r²SCAN+rVV10", "program": "dft"}, "notes": ["A learned potential took the relaxation's first steps, and DFT finished it. No distortion of lower symmetry was looked for, except any that an order of spins or orbitals brings, so the crystal may be unstable against one.", "The values with spin–orbit coupling rest on a further run, with no atom moved. All the others leave it out.", "The hull is built from a list of measured and predicted phases of these elements, in the same method. Most of those were relaxed by a learned potential and then loosely by DFT, which in a few left the potential's cell as it was.", "Without spin–orbit coupling, which lowers free atoms of Tl, Pb, Bi and Po, the cohesive energy is too high.", "The states at the Fermi level are averaged over about 0.1 eV.", "The formation energy is relative to hcp Zn, fcc In and rhombohedral Bi.", "Our list of phases has no other structure of this formula, so none was compared."], "values": {"formation_energy_eV_per_atom": 0.119, "energy_above_hull_meV_per_atom": 139, "cohesive_energy_eV_per_atom": 2.26, "band_gap_eV": 0.0, "states_at_fermi_level_per_eV_per_atom": 0.36, "unenhanced_sommerfeld_coefficient_mJ_per_K2_per_mol_of_atoms": 0.86, "density_g_per_cm3": 8.54, "volume_Å3_per_atom": 24.5, "magnetic_order": "none", "formation_energy_with_spin_orbit_eV_per_atom": 0.123, "band_gap_with_spin_orbit_eV": 0.0, "states_at_fermi_level_with_spin_orbit_per_eV_per_atom": 0.41, "dimensions_of_bonding": 3, "is_polar": false, "nearest_neighbours_Å": {"Zn–In": 2.99, "Bi–Bi": 3.37}, "neighbours": {"Zn": "8 In at 2.99 Å", "In": "4 Zn at 2.99 Å, 4 In at 3.37 Å and 4 Bi at 3.46 Å", "Bi": "4 Bi at 3.37 Å and 8 In at 3.46 Å [cuboctahedron]"}, "shortest_distances_of_other_pairs_Å": {"Zn–Zn": 3.37}, "lowest_mixture_of_other_formulas": [{"formula": "InBi", "space_group": "F-43m", "share_of_atoms": 0.5, "formation_energy_eV_per_atom": -0.04, "structure_is_from": "the Materials Project"}, {"formula": "ZnIn2", "space_group": "Fm-3m", "share_of_atoms": 0.375, "formation_energy_eV_per_atom": 0.0, "structure_is_from": "Alexandria"}, {"formula": "Zn", "share_of_atoms": 0.125}], "energy_above_that_mixture_meV_per_atom": 139}, "structure": {"cell": {"a": 3.374, "c": 8.61}, "sites": [["Zn", "1a", 0, 0, 0], ["In", "2h", 0.5, 0.5, 0.2095], ["Bi", "1b", 0, 0, 0.5]], "relaxed_in": "r²SCAN+rVV10", "before_relaxation": {"source": "a calculated one from the Alexandria database", "space_group": "P4/mmm", "cell": {"a": 3.502, "c": 8.455}, "sites": [["Zn", "1a", 0, 0, 0], ["In", "2h", 0.5, 0.5, 0.2116], ["Bi", "1b", 0, 0, 0.5]]}}, "notes_on_the_results": {"notes": ["The InBi in the mixture lies 13 meV per atom below a measured form, which is in space group P4/nmm (COD 9008957).", "No lower state came from starting with parallel or opposed spins."], "on_the_method": {"known_error": "On compounds with a large volume per atom in our tests, it missed measured formation enthalpies by 0.06 eV per atom and volumes by 1.7% on average. Its competing phases and elements may have used any of our builds. Put on one zero, their energies agreed within 0.13 meV per atom in nine of ten, but about one magnetic run in fifty ended in another state."}}, "run_times": {"relaxation_and_ground_state": ["The learned potential PET-MAD, first guess at the structure, which DFT may not use (4 atoms): 10 s on 4 vCPUs (AMD EPYC).", "r²SCAN+rVV10 single point, 10 runs: from 5 s (4 atoms, 100 k-points, spin-polarised) to 15 s (8 atoms, 162 k-points, spin-polarised, light settings) on 4 vCPUs, summing to 84 s.", "r²SCAN+rVV10 relaxation (4 atoms, 384 k-points, 7 steps): 16 s on 4 vCPUs (AMD EPYC).", "r²SCAN+rVV10 relaxation (4 atoms, 2,250 k-points, 4 steps): 12 s on 16 vCPUs (Intel Xeon).", "r²SCAN+rVV10 single point with band energies (4 atoms, 432 k-points, bands at 211 k-points): 10 s on 4 vCPUs (AMD EPYC).", "r²SCAN+rVV10 single point with density of states (4 atoms, 1,600 k-points): 16 s on 4 vCPUs (AMD EPYC).", "r²SCAN+rVV10+SOC single point with density of states (4 atoms, 1,600 k-points): 16 s on 16 vCPUs (AMD EPYC).", "Together these used 17 vCPU-minutes."]}}